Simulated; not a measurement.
{"formula": "Cu6SnGe", "space_group": "Pmm2", "property": "plasma frequency and Fermi velocity", "method": {"name": "r²SCAN", "program": "The DFT code and BoltzTraP2 26.3.1", "known_error": "In our tests on 28 metals, its plasma frequencies missed the measured ones by 13% in the median and were mostly too high, most of all in the magnets Fe and FeSn, at 1.7 and 2.6 times the measured."}, "notes": ["BoltzTraP2 interpolated the bands from 2178 irreducible k-points. The sums over the Fermi surface are at 300 K, without spin–orbit coupling. The plasma frequency is Drude's, unscreened. All electrons are taken to have one mean free path λ, which isn't calculated. Correlations that make electrons heavier are left out.", "The remaining notes are on the crystal's structure and ground state.", "r²SCAN puts grey tin, the reference for Sn, about 0.1 eV per atom too far below white tin, the metal (against the real difference in Mehl et al., arXiv:2010.07168). So a metal's formation energy can be about 0.1 eV too high for each Sn atom, as our fit to measured intermetallics also finds, with a wide scatter. That changes its energy above the hull only where elemental Sn is a competing phase."], "structure": {"cell": {"a": 4.21, "b": 5.437, "c": 4.62}, "sites": [["Cu", "1a", 0, 0, 0], ["Cu", "1d", 0.5, 0.5, 0.3625], ["Cu", "2g", 0, 0.2362, 0.5], ["Cu", "2h", 0.5, 0.2351, 0.8228], ["Sn", "1b", 0, 0.5, 0.9927], ["Ge", "1c", 0.5, 0, 0.3304]], "relaxed_in": "r²SCAN", "starting_structure": "a calculated one from the Materials Project"}, "values": {"plasma_frequency_eV": 6.81, "rms_fermi_velocity_1e5_m_per_s": 9.6, "resistivity_times_mean_free_path_1e-16_ohm_m2": 10.5, "lowest_plasma_frequency_eV": 6.38, "highest_plasma_frequency_eV": 7.56, "resistivity_times_mean_free_path_along_best_axis_1e-16_ohm_m2": 9.08, "resistivity_times_mean_free_path_along_worst_axis_1e-16_ohm_m2": 11.4}, "ground_state": {"method": "r²SCAN", "program": "dft", "energy_above_hull_meV_per_atom": 35, "magnetic_order": "none"}, "notes_on_the_results": {"notes": ["The plasma frequency is 7.56 eV along a, 6.42 along b and 6.38 along c, with a root mean square of 6.81. On their own k-mesh, these sums have 0.25 states per eV and atom at the Fermi level.", "The resistivity times λ is 9.08 × 10⁻¹⁶ Ω m² along a, 11.3 along c and 11.4 along b, with a harmonic mean of 10.5."]}, "run_times": {"this_property": ["r²SCAN single point with band energies (8 atoms, 420 k-points, bands at 128 k-points): 32 s on 4 vCPUs (AMD EPYC).", "r²SCAN single point with band energies, 7 runs (8 atoms, 420 k-points): from 16 s (bands at 325 k-points) to 39 s (bands at 1,089 k-points) on 16 vCPUs (AMD EPYC), summing to 2.9 min.", "BoltzTraP2, band interpolation and Boltzmann transport, 4 runs (8 atoms, 4 bands): from 11 s (325 irreducible k-points) to 49 s (2,178 irreducible k-points) on 4 vCPUs (AMD EPYC), summing to 88 s.", "Together these used 55 vCPU-minutes."]}}